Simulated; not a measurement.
{"formula": "Hf2GeN", "space_group": "P6_3/mmc", "property": "electric field gradients and quadrupole couplings", "method": {"name": "r²SCAN", "program": "dft", "known_error": "In our tests on 74 crystals, 83 quadrupole couplings of various elements lay typically 10% from the measured ones, and within 25% four times in five, though small ones can be far off."}, "notes": ["The gradients are for atoms at rest. Vzz is the tensor's principal value of largest size. A coupling is the size of eQVzz/h, for the isotope's tabulated quadrupole moment Q (Stone, IAEA, INDC(NDS)-0833, 2021).", "Spin–orbit coupling is left out, which can move the gradients at and beside Hf. In our tests it moved some heavy elements' by next to nothing, and Bi's in Bi₂Se₃ by over half."], "caution": "Some of these results are doubtful; see the notes after them.", "values": {"sites": {"Hf": {"Vzz_1e21_V_per_m2": 2.1, "asymmetry": 0.0, "isotope": "177Hf", "quadrupole_coupling_size_MHz": 171, "highest_NQR_line_MHz": 36.6}, "Ge": {"Vzz_1e21_V_per_m2": -15.7, "asymmetry": 0.0, "isotope": "73Ge", "quadrupole_coupling_size_MHz": 74.3, "highest_NQR_line_MHz": 12.4}, "N": {"Vzz_1e21_V_per_m2": -0.18, "asymmetry": 0.0, "Vzz_axis": "along c", "isotope": "14N", "quadrupole_coupling_size_MHz": 0.09, "highest_NQR_line_MHz": 0.068}}}, "structure": {"cell": {"a": 3.24, "c": 13.356}, "sites": [["Hf", "4f", "1/3", "2/3", 0.5935], ["Ge", "2c", "1/3", "2/3", 0.25], ["N", "2a", 0, 0, 0]], "relaxed_in": "r²SCAN", "starting_structure": "a calculated one from the Alexandria database"}, "ground_state": {"method": "r²SCAN", "program": "dft", "energy_above_hull_meV_per_atom": 119, "magnetic_order": "none"}, "notes_on_the_results": {"notes": ["At N, a coarser mesh of k-points changes the gradient by 6%.", "By Löwdin's projections, N's p orbital along the axis of Vzz holds 1.39 electrons, and the two across it 1.38 each on average. These counts move charge from anions to cations, so they compare only between sites with like neighbours, and to about 0.03 electron. In our tests an imbalance of under 0.2 electron followed the gradient poorly.", "At Hf and Ge, a coarser mesh of k-points may change the gradient by up to a quarter, or by 0.04 × 10²¹ V/m² where it is small."]}, "run_times": {"this_property": ["r²SCAN single point with electric field gradients (8 atoms, 3,750 k-points): 13 s on 16 vCPUs (AMD EPYC).", "r²SCAN single point with electric field gradients (8 atoms, 2,000 k-points): 25 s on 4 vCPUs (AMD EPYC).", "r²SCAN single point (8 atoms, 900 k-points): 23 s on 4 vCPUs (AMD EPYC).", "Together these used 6.7 vCPU-minutes."]}}